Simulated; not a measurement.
{"formula": "CuHg2AlSe4", "space_group": "I-4", "property": "Seebeck coefficient against doping and temperature", "of": {"carriers": "electrons"}, "method": {"name": "Boltzmann equation at a constant relaxation time, on HSE06's bands with spin–orbit coupling, as our own script fitted them to its levels and r²SCAN's", "program": "The DFT code and BoltzTraP2 26.3.1", "known_error": "In our tests on five undoped semimetals at 300 K, it had the wrong sign in two, and missed the measured coefficients by 8 to 79 μV/K, while it gave another, Fe₂VAl, a false gap of about 1 eV. In later tests with the DFT code on ScAs and WSi₂, whose bands overlap by over 1 eV, it had the right signs, and missed their small coefficients by up to 7 μV/K. In our tests on 16 doped crystals with gaps under 1 eV in r²SCAN, it missed 66 measured coefficients by 20 μV/K in the median, and nine in ten by under 70."}, "notes": ["BoltzTraP2 interpolated the bands from 226 k-points that symmetry leaves distinct, and misses further points near the edges by about 1 meV.", "Each mass is that of one parabolic band with as many electrons and the same conductivity or Seebeck coefficient. Those are of the electrons alone, and count the undoped crystal's own among them.", "The values without an axis are for grains of all orientations side by side.", "While one sign of carrier conducts, the coefficient depends on how the relaxation time changes with energy, and not on its length. The second set of values has scattering in proportion to the density of states, which in doped crystals missed measurements by more, nearly always falling short, and sometimes had the wrong sign.", "The highest power factor is sought among the dopings of 10¹⁷ to 10²¹ per cm³ that give the coefficient the carriers' own sign, and leave the Fermi level within 0.5 eV of the gap.", "Doping only moves the Fermi level in the static crystal's bands, which is crude at 10²¹ per cm³. Phonon drag and polarons are left out, and whether the crystal can be so doped or so heated isn't calculated.", "The remaining notes are on the crystal's structure and ground state.", "r²SCAN+rVV10 puts Cu's and Ag's filled d levels too high, so such a compound's gap is typically 0.6 to 1.1 eV too narrow, and can close."], "caution": "Some of these results are doubtful; see the notes after them.", "structure": {"cell": {"a": 5.887, "c": 11.466}, "sites": [["Cu", "2a", 0, 0, 0], ["Hg", "2b", 0, 0, 0.5], ["Hg", "2c", 0, 0.5, 0.25], ["Al", "2d", 0, 0.5, 0.75], ["Se", "8g", 0.21, 0.2506, 0.8758]], "relaxed_in": "r²SCAN+rVV10", "starting_structure": "a calculated one from the Alexandria database"}, "values": {"net_doping_per_cm3": [1e+18, 1e+19, 1e+20, 1e+21], "seebeck_coefficient_microvolt_per_K": {"300 K": [-194, -62, null, null], "600 K": [-283, -119, null, null], "900 K": [-337, -165, null, null]}, "seebeck_coefficient_with_scattering_by_density_of_states_microvolt_per_K": {"300 K": [-142, -27, null, null], "600 K": [-222, -64, null, null], "900 K": [-272, -99, null, null]}, "seebeck_coefficient_by_axis_microvolt_per_K": {"a": {"300 K": [-194, -63, null, null], "600 K": [-284, -119, null, null], "900 K": [-337, -166, null, null]}, "c": {"300 K": [-193, -62, null, null], "600 K": [-282, -118, null, null], "900 K": [-335, -164, null, null]}}, "conductivity_over_relaxation_time_1e18_per_ohm_m_s": {"300 K": [0.28, 2.3, null, null], "600 K": [0.25, 2.2, null, null], "900 K": [0.23, 2.0, null, null]}, "conductivity_over_relaxation_time_by_axis_1e18_per_ohm_m_s": {"a": {"300 K": [0.29, 2.4, null, null], "600 K": [0.26, 2.3, null, null], "900 K": [0.24, 2.1, null, null]}, "c": {"300 K": [0.26, 2.1, null, null], "600 K": [0.23, 2.0, null, null], "900 K": [0.21, 1.9, null, null]}}, "undoped_seebeck_coefficient_microvolt_per_K": {"600 K": -521, "900 K": -336}, "undoped_seebeck_coefficient_with_scattering_by_density_of_states_microvolt_per_K": {"600 K": -666, "900 K": -430}, "undoped_seebeck_coefficient_by_axis_microvolt_per_K": {"a": {"600 K": -527, "900 K": -341}, "c": {"600 K": -507, "900 K": -327}}, "undoped_conductivity_over_relaxation_time_1e18_per_ohm_m_s": {"600 K": 0.0015, "900 K": 0.04}, "undoped_conductivity_over_relaxation_time_by_axis_1e18_per_ohm_m_s": {"a": {"600 K": 0.0015, "900 K": 0.041}, "c": {"600 K": 0.0014, "900 K": 0.037}}, "undoped_carriers_of_each_sign_per_cm3": {"600 K": 5100000000000000.0, "900 K": 1.5e+17}, "fermi_level_above_the_conduction_band_bottom_eV": {"300 K": [0.02, 0.16, null, null], "600 K": [-0.03, 0.14, null, null], "900 K": [-0.11, 0.11, null, null]}, "conductivity_mass_in_electron_masses": {"300 K": [0.1, 0.12, null, null], "600 K": [0.11, 0.13, null, null], "900 K": [0.13, 0.14, null, null]}, "seebeck_mass_in_electron_masses": {"300 K": [0.091, 0.099, null, null], "600 K": [0.096, 0.1, null, null], "900 K": [0.1, 0.11, null, null]}, "highest_power_factor_over_relaxation_time_1e10_W_per_m_K2_s": {"300 K": 1.2, "600 K": 3.1, "900 K": 5.7}, "doping_at_that_power_factor_per_cm3": {"300 K": 2e+18, "600 K": 8e+18, "900 K": 2e+19}, "seebeck_coefficient_at_that_power_factor_microvolt_per_K": {"300 K": -138, "600 K": -134, "900 K": -130}, "gap_of_these_bands_eV": 0.82}, "ground_state": {"method": "r²SCAN+rVV10", "program": "dft", "energy_above_hull_meV_per_atom": 7, "magnetic_order": "none"}, "notes_on_the_results": {"notes": ["The bands are r²SCAN's, corrected by a fit to HSE06's own levels at 49 k-points. Near the edges the fit misses a point that is left out of it by about 10 meV, on average.", "The bands have a gap of 0.82 eV, against a gap of 0.14 eV in r²SCAN with spin–orbit coupling. HSE06 was made self-consistent on a thin k-mesh, which can widen a narrow gap by about 0.05 eV.", "Within 0.3 eV of their bottom, the conduction bands have minima at Γ (one valley).", "The undoped values hang on the gap, and the coefficient above all on the assumption that electrons and holes have the same relaxation time. At 600 K they hold only for a perfect crystal, since a real one's defects can outnumber so few carriers. At 300 K the gap is too wide for the sums to give them.", "A null Seebeck coefficient at one doping is where the Fermi level would lie over 0.5 eV beyond the gap, which wasn't calculated."]}, "run_times": {"this_property": ["r²SCAN single point, 2 runs (8 atoms): 8 s (4×4×4 k-mesh) and 17 s (200 k-points) on 4 vCPUs (AMD EPYC).", "r²SCAN single point with band energies, 3 runs (8 atoms, 128 k-points): from 13 s (bands at 3 k-points) to 29 s (bands at 97 k-points) on 4 vCPUs (AMD EPYC), summing to 55 s.", "r²SCAN+SOC single point with band energies, 7 runs (8 atoms, 5×5×5 k-mesh): from 14 s (bands at 5 k-points) to 40 s (bands at 111 k-points) on 16 vCPUs (AMD EPYC), summing to 2.8 min.", "Gaussian-process model of a hybrid's correction to the bands, 4 runs: 1 to 2 s each on 4 vCPUs (AMD EPYC), summing to 6 s.", "HSE06+SOC single point with band energies, 3 runs (8 atoms, 16 k-points, light settings): from 2.6 min (bands at 13 k-points) to 3.7 min (bands at 18 k-points) on 16 vCPUs (AMD EPYC), summing to 9.1 min.", "BoltzTraP2, band interpolation and Boltzmann transport (8 atoms, 8 bands, 226 irreducible k-points): 13 s on 4 vCPUs (AMD EPYC).", "BoltzTraP2, band interpolation and search for valleys (8 atoms, 8 bands, 226 irreducible k-points): 12 s on 4 vCPUs (AMD EPYC).", "Together these used 3.3 vCPU-hours."]}}